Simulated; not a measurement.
{"formula": "K2CoWO2(PO4)2", "space_group": "P4_12_12", "property": "magnetic ground state among collinear orders", "method": {"name": "r²SCAN+U (U = 2.3 eV on Co and 3 eV on W)", "program": "dft", "known_error": "On oxides and halides with a U in our tests, it told rightly whether a magnet has a net moment or is an antiferromagnet in 158 of 184, missed measured ordered moments by 0.3 μB on average, and gave an order to 10 of 11 that really have none. Its competing phases and elements may have used any of our builds. Put on one zero, their energies agreed within 0.13 meV per atom in nine of ten, but about one magnetic run in fifty ended in another state."}, "notes": ["The moments are spins alone, and a site's is that within a sphere whose radius is about 0.4 of its atom's shortest bond.", "The values with spin–orbit coupling rest on a further run, with no atom moved and the spins started along c. All the others leave it out.", "In our tests on oxides, the gap in r²SCAN with a U missed measured ones by 0.5 eV on average, and was about as often too wide as too narrow.", "With spin–orbit coupling a gap in r²SCAN+U is usually too narrow, so it needn't be nearer the real one than the gap without."], "caution": "Some of these results are doubtful; see the notes after them.", "values": {"magnetic_order": "antiferromagnetic", "kind_of_order_is_decided_in_this_method": false, "net_moment_μB_per_formula_unit": 0.0, "site_moments_μB": {"Co": [2.62, -2.62]}, "with_spin_orbit": {"sizes_of_spin_moments_μB": {"Co": 2.62}}, "without_it_on_the_same_k_points": {"sizes_of_spin_moments_μB": {"Co": 2.62}}, "list_of_orders": [{"order": "spins opposed in 3/4 of the Co–Co pairs at 5.73 Å and half at 6.45 Å", "energy_meV_per_magnetic_atom": -0.2}, {"order": "the ground state's order (spins opposed in half of the Co–Co pairs at 5.73 Å and all at 6.45 Å)", "energy_meV_per_magnetic_atom": -0.2}, {"order": "spins opposed in 1/4 of the Co–Co pairs at 5.73 Å and half at 6.45 Å", "energy_meV_per_magnetic_atom": -0.1}, {"order": "spins opposed in all of the Co–Co pairs at 5.73 Å and none at 6.45 Å", "energy_meV_per_magnetic_atom": -0.1}, {"order": "parallel spins", "energy_meV_per_magnetic_atom": 0}]}, "structure": {"cell": {"a": 9.219, "c": 10.757}, "sites": [["K", "8b", -0.0019, 0.2862, 0.2095], ["Co", "4a", 0.8635, 0.8635, 0], ["W", "4a", 0.3884, 0.3884, 0], ["P", "8b", 0.1708, 0.6763, 0.0038], ["O", "8b", 0.0021, 0.0446, 0.6312], ["O", "8b", 0.0085, 0.682, 0.9838], ["O", "8b", 0.0143, 0.2817, 0.7772], ["O", "8b", 0.2199, 0.7583, 0.1224], ["O", "8b", 0.2386, 0.2452, 0.6437]], "relaxed_in": "r²SCAN+U (U = 2.3 eV on Co and 3 eV on W)", "starting_structure": "a calculated one from the Materials Project"}, "ground_state": {"method": "r²SCAN+U", "program": "dft", "energy_above_hull_meV_per_atom": 0}, "notes_on_the_results": {"notes": ["By their coarse meshes of k-points, the list's energies can be several meV off.", "The lowest orders that were compared lie within 1 meV per magnetic atom of each other, so in this method the crystal would order only below about 10 K, if at all, unless other pairs of spins couple more strongly.", "The magnetic order is undecided, since the lowest states are too close to rank with confidence. One of them has a net moment of 3.0 μB per formula unit, and the values are for another. Spins are opposed in half of the Co–Co pairs at 5.73 Å and in all at 6.45 Å. The spins form alternating (100) layers, 2.1 to 2.5 Å apart.", "This is the lowest state found from eight collinear starts. The list's distances and energies, per Co, are from rougher runs with fewer k-points, on the structure relaxed from parallel spins. With the full k-points, and relaxed only where that promised a gain, this state lies 0.2 meV per Co below parallel spins. Relaxing this order promised next to no gain, so its structure is the one to which the parallel start relaxed. In the rougher runs, an opposed order at −0.1 meV per Co has a gap in r²SCAN+U that is 0.07 eV wider than parallel spins'. The list leaves out further states, from −0.1 up.", "The electrons with a U may settle in several states, and this is the lowest that a search found in this cell.", "The ground state's band edges weren't searched for again with spin–orbit coupling, so its gap with that may be too wide."]}}